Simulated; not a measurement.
{"formula": "SrZrO3", "space_group": "Pm-3m", "property": "spin–orbit splittings at the band edges", "method": {"name": "r²SCAN with spin–orbit coupling", "program": "dft", "known_error": "In our tests on 11 semiconductors with no atom heavier than tellurium, r²SCAN's split-off energies were typically 5% under the measured ones (in Carrier and Wei, arXiv:cond-mat/0403409), while its gaps are usually too narrow, and its spin splittings have had only one test against measurement (Sakano et al., arXiv:1205.3005)."}, "notes": ["The bands, and so the gap, were made self-consistent with spin–orbit coupling, with no atom moved.", "The crystal has an inversion, which with time reversal keeps every level twofold, so no band's spins are split.", "The remaining notes are on the crystal's structure and ground state.", "The gap in r²SCAN is typically 20 to 30% too narrow, by our tests."], "structure": {"cell": {"a": 4.147}, "sites": [["Sr", "1a", 0, 0, 0], ["Zr", "1b", 0.5, 0.5, 0.5], ["O", "3c", 0, 0.5, 0.5]], "relaxed_in": "r²SCAN", "starting_structure": "a calculated one from the Materials Project"}, "values": {"r²SCAN_gap_without_the_coupling_eV": 3.9, "r²SCAN_gap_with_the_coupling_eV": 3.87, "valence_top_at": "R", "conduction_bottom_at": "Γ", "valence_split_off_energy_eV": 0.018, "valence_spin_splitting_meV": 0, "valence_spin_splitting_coefficient_α_eV_Å": 0, "conduction_split_off_energy_eV": 0.075, "conduction_spin_splitting_meV": 0, "conduction_spin_splitting_coefficient_α_eV_Å": 0}, "ground_state": {"method": "r²SCAN", "program": "dft", "energy_above_hull_meV_per_atom": 51, "magnetic_order": "none"}, "notes_on_the_results": {"notes": ["Without the coupling, the valence edge at R is a threefold level. With it, the edge there is fourfold, counting spins, and a twofold level lies 18 meV lower, which is the split-off energy.", "Without the coupling, the conduction edge at Γ is a threefold level. With it, the edge there is fourfold, counting spins, and a twofold level lies 75 meV higher, which is the split-off energy.", "The remaining notes are on the crystal's structure and ground state.", "The crystal lies 51 meV per atom above another structure of this formula, a measured one (COD 1528398) in space group Pnma."]}, "run_times": {"this_property": ["r²SCAN+SOC single point with band energies (5 atoms, 128 k-points, with a search for the band edges): 27 s on 4 vCPUs (AMD EPYC)."]}}